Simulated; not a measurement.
{"formula": "C16H12N8S2", "space_group": "P-1", "property": "Bader charges", "method": {"name": "r²SCAN+rVV10, with Bader's analysis of the density", "program": "our DFT code", "known_error": "In our tests on over 100 crystals, our DFT code's and VASP's mean charges of an element differed by 0.01 e in the median, and by about 0.3 e at most, in perchlorates, where our DFT code's match a calculation with all the electrons."}, "notes": ["Sites are numbered by element in the order of the structure's list, and are given only where an element's atoms differ by 0.05 e or more.", "A Bader charge is not an oxidation state: in a salt it's usually smaller, and in an alloy it also counts how the atoms share the space.", "Our own script averages the atoms' charges, and gives any maximum of the density on a bond between two like atoms of a non-metal or metalloid to those atoms.", "The remaining notes are on the crystal's structure and ground state.", "In a crystal of molecules, the gap in r²SCAN+rVV10 was typically 35 to 45% narrower than by G₀W₀ in our tests."], "structure": {"cell": {"a": 5.358, "b": 7.608, "c": 9.685, "alpha": 93.26, "beta": 93.48, "gamma": 103.29}, "sites": [["C", "2i", -0.0136, 0.0694, 0.2452], ["C", "2i", 0.1738, 0.8365, 0.5458], ["C", "2i", 0.2108, 0.9507, 0.666], ["C", "2i", 0.2074, 0.2048, 0.2771], ["C", "2i", 0.2262, 0.3174, 0.3988], ["C", "2i", 0.2802, 0.7262, 0.0414], ["C", "2i", 0.457, 0.4645, 0.4336], ["C", "2i", 0.4934, 0.4024, 0.7886], ["H", "2i", 0.0333, 1.0206, 0.8476], ["H", "2i", 0.1429, 0.7705, 0.9736], ["H", "2i", 0.209, 0.4136, 0.6441], ["H", "2i", 0.3199, 0.8493, 0.4716], ["H", "2i", 0.3882, 0.0529, 0.6893], ["H", "2i", 0.3606, 0.2242, 0.2075], ["N", "2i", 0.0374, 0.2941, 0.4865], ["N", "2i", 0.3452, 0.3244, 0.8821], ["N", "2i", 0.3971, 0.4747, 0.6771], ["N", "2i", 0.4777, 0.2506, 0.9785], ["S", "2i", 0.1872, 0.6088, 0.1842]], "relaxed_in": "r²SCAN+rVV10", "starting_structure": "a measured one from the Crystallography Open Database"}, "values": {"mean_charges_e": {"C": 0.36, "H": 0.16, "N": -1.03, "S": 0.3}, "charges_of_unlike_sites_e": {"C1": -0.04, "C2": 0.57, "C3": -0.03, "C4": -0.05, "C5": 0.53, "C6": 0.47, "C7": 0.43, "C8": 0.95, "H1": 0.09, "H2": 0.14, "H3": 0.51, "H4": 0.05, "H5": 0.06, "H6": 0.13, "N1": -1.3, "N2": -0.75, "N3": -1.3, "N4": -0.76}, "mean_basin_volumes_Å3": {"C": 9.7, "H": 5.6, "N": 14.2, "S": 23.2}}, "ground_state": {"method": "r²SCAN+rVV10", "program": "our DFT code", "energy_above_hull_meV_per_atom": 275, "magnetic_order": "none"}, "notes_on_the_results": {"notes": ["The remaining notes are on the crystal's structure and ground state.", "Its volume ends 6% smaller than in the measured structure from which it began. The calculation leaves out thermal and zero-point expansion."]}, "run_times": {"this_property": ["Our DFT code, r²SCAN+rVV10 single point with Bader charges (38 atoms, 105 k-points): 28 s on 16 vCPUs (AMD EPYC)."]}}